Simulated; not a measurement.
{"formula": "CuGaTeSe", "space_group": "Cc", "property": "point defect", "of": {"defect": "N on Se's site"}, "method": {"name": "HSE06 supercell at one k-point, with the atoms held where r²SCAN+rVV10 left them after a search in PBEsol, and corrected for its size", "program": "VASP 6.6.1, with our DFT code for the band gap and the permittivities, and pydefect 0.10.1 for the correction"}, "notes": ["Charges from +1 to −1 were calculated, in a supercell of 48 atoms whose images lie 10.8 Å apart. There, at one mean-value k-point, away from Γ, VASP relaxed eight defect structures with PBEsol, and then, with r²SCAN+rVV10, the best at each charge that the defect held. A relaxation stops, often at its first step in the second functional, once it is predicted to gain under 4 meV more in the first or 8 meV in the second, and that gain is counted. One that runs out of steps may have up to 50 meV left. The size correction (after Kumagai and Oba) uses a static permittivity of 12.4 to 13.5 by axis.", "Only the nearest neighbours are listed, so longer bonds may be left out.", "A shallow level's depth isn't the hybrid's own, since the model takes its mass and permittivity from the study in r²SCAN.", "The remaining notes are on the crystal's structure and ground state.", "r²SCAN+rVV10 puts Cu's and Ag's filled d levels too high, so such a compound's gap is typically 0.6 to 1.1 eV too narrow, and can close."], "caution": "Some of these results are doubtful; see the notes after them.", "structure": {"cell": {"a": 8.189, "b": 8.187, "c": 7.026, "beta": 125.01}, "sites": [["Cu", "4a", 0, 0.138, 0], ["Ga", "4a", 0.0242, 0.3854, 0.4995], ["Te", "4a", 0.1337, 0.1195, 0.7503], ["Se", "4a", 0.1417, 0.3725, 0.2492]], "relaxed_in": "r²SCAN+rVV10", "starting_structure": "a calculated one from the Open Quantum Materials Database"}, "values": {"host_band_gap_eV": 1.36, "stable_charges": [0, -1], "transition_levels": [{"charges": "0/-1", "above_valence_band_eV": 0.04, "below_conduction_band_eV": 1.32, "kind": "shallow acceptor"}]}, "ground_state": {"method": "r²SCAN+rVV10", "program": "our DFT code", "energy_above_hull_meV_per_atom": 14, "magnetic_order": "none"}, "notes_on_the_results": {"notes": ["VASP then ran HSE06 on two of the defect's structures and on the perfect cell, with the atoms held. Those are the states that were stable in r²SCAN or might become so, and the hybrid hasn't tested any other charge. The valence-band top is the perfect cell's highest level, moved by r²SCAN's step from its k-point to the true top, and the gap of 1.4 eV is HSE06's by our DFT code. These values leave out spin–orbit coupling, which narrows the ground state's gap by 0.08 eV.", "As the Fermi level rises through the gap, the defect's charge goes from 0 to −1. (0/−1) is shallow: no deeper state of its hole was found, and a hydrogen-like model with a calculated band mass of 0.41 free-electron masses binds it by roughly 0.035 eV. No positive state was found to be stable in the gap.", "Counting from the valence-band top, the study from r²SCAN+rVV10's energies, in the same gap, has (0/−1) shallow, about 0.035 eV from the valence-band top by a hydrogen-like model.", "At a charge of −1, it has 2 Ga at 1.92 Å and 2 Cu at 1.97 Å, where Se had 2 Cu at 2.40 Å and 2 Ga at 2.45 Å.", "In HSE06 some of the charge is in a band at a charge of 0, so that state is left out.", "These further numbers aren't settled. A state at a charge of 0 isn't counted, since some of the charge is in a band. If it is counted, then by HSE06's own states, at 0 and −1, (0/−1) lies 0.03 eV inside the valence band. The energy of so spread a hole depends on the cell. At its one k-point, the perfect crystal's highest filled level lies 0.21 eV below the valence-band top, and the hole gains up to 0.11 eV by exchange with itself."], "on_the_method": {"known_error": "Only two deep acceptors' levels were checked, which were 0.06 and 0.13 eV deeper than measured."}}, "run_times": {"this_property": ["Our DFT code, r²SCAN single point, 2 runs (8 atoms): 7 s (60 k-points) and 16 s (200 k-points) on 4 vCPUs (AMD EPYC).", "Our DFT code, r²SCAN single point with band energies (8 atoms, 128 k-points, bands at 172 k-points): 19 s on 16 vCPUs (AMD EPYC).", "Our DFT code, r²SCAN single point with band energies (8 atoms, 128 k-points, bands at 5 k-points): 12 s on 4 vCPUs (AMD EPYC).", "Our DFT code, HSE06 single point with band energies (8 atoms, 75 k-points, bands at 2 k-points): 2.0 min on 16 vCPUs (AMD EPYC).", "Our DFT code, r²SCAN single point with band energies (8 atoms, 100 k-points, bands at 4 k-points): 14 s on 4 vCPUs (AMD EPYC).", "Our DFT code, r²SCAN DFPT Γ-point phonons, permittivity and Born charges with their ground state (8 atoms, 200 k-points, further k-points of its own for the field's response): 4.8 min on 16 vCPUs (AMD EPYC).", "pydefect, finite-size charge corrections, 8 runs: 2 to 3 s each on 4 vCPUs, summing to 17 s.", "Its runs, timed or not, include those on the perfect crystal, and the semilocal search for the defect's structures."]}}